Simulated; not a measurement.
{"material": "amorphous SiO₂/largely crystalline HfO₂ with an oxide layer of 50% In and 50% La, at 10.9×10¹⁴ cations/cm²", "family": "thinner and thicker dipole layers between amorphous silica and largely crystalline hafnia", "design": {"dopant": "In", "codopant": "La", "share": 50, "cations": 12}, "added_cations_1e14_per_cm2": {"In": 5.44, "La": 5.44}, "method": "Learned potentials made this structure. NEP89 quenched the two films, and PET-MAD relaxed them, and then, with every mass set to 25 u, melted the middle of the stack at 5000 K, held it at 3200 K for 4.5 ps, cooled it to 1400 K in 9 ps and then to 100 K, and relaxed it. r²SCAN at 500 eV (PAW, Γ point, dipole correction) then relaxed it for up to 12 steps, towards 0.12 eV/Å. Atoms tagged 0 stayed where the potentials put them, and those tagged 2 moved as one body. The undoped stacks' and crystalline oxides' values were calculated beforehand in the DFT code, with the same PAW files. A threshold shift is the vacuum step of a blank, which is the same stack with a layer of HfO₂, less this stack's. The blank's layer has as many cations as this one. What HSE06 adds to the blank is taken from a blank with eight. No cell was tested for whether bonds still join the silica to the hafnia.", "check_against_measurements": "At this dose the method failed its check. With La, Al and Y, mean shifts from the blank were 0.37 V off, where predicting no shift gives 0.29, though the three came out in the measured order. From the stack with no layer, which wasn't the check's zero, they were 0.20 V off. The measured values were interpolated or scaled from other doses, and the other elements and quantities are unchecked at this one. No measured shift was compared for In. Measured with La alone, in other stacks: −55 mV for each 10¹⁴/cm² (Suarez-Segovia et al., IEEE Electron Device Letters), and −0.35 V from a cap of unknown dose (Sato et al., VLSI Symposium 2008).", "limits": "There is no silicon channel, gate metal or fixed charge, and the layer was put at the interface by hand. The potentials have no explicit long-range electrostatics. PET-MAD's energies favour large dipoles more than r²SCAN's do, so it probably exaggerates differences between layers. The slab's free faces can set its gap. The melt's height is fixed by an assumed volume for each oxide, which the added thickness mostly repeats.", "note": "This is one small glass. Its step scatters from glass to glass by 0.6 to 1.2 V, depending on the layer, so only the mean of many is a prediction. A state's shares are as the DFT code divides it among the atoms, and another division would give other shares.", "zero_of_the_shifts": "The blank only adds HfO₂ to HfO₂, which should shift nothing, yet its vacuum step lies 0.41 ± 0.05 V from that of the stack with no layer, for an unknown cause. So the zero of these shifts is unsure by about that much, and those from the blank were mostly more negative than the measured ones.", "threshold_shift_of_all_cells_V": {"mean": -0.712, "standard_error": 0.066, "cells": 126, "mean_from_the_stack_with_no_layer": -0.309}, "r2SCAN": {"vacuum_step_hafnia_less_silica_eV": -1.018, "slab_gap_eV": 3.01, "highest_filled_state_shares": {"O": 0.95, "Si": 0.0, "Hf": 0.02, "La": 0.02, "In": 0.01}, "lowest_empty_state_shares": {"O": 0.58, "Si": 0.05, "Hf": 0.01, "La": 0.06, "In": 0.31}, "threshold_shift_V": -0.786, "largest_force_left_eV_per_angstrom": 1.267, "dopants": {"In": {"effective_coordination_number": 4.7, "oxygen_bond_angstrom": 2.139, "share_of_its_oxygens_on_Si": 0.62, "share_of_its_oxygens_on_Hf": 0.27}, "La": {"effective_coordination_number": 5.12, "oxygen_bond_angstrom": 2.432, "share_of_its_oxygens_on_Si": 0.6, "share_of_its_oxygens_on_Hf": 0.2}}, "Si_O_Si_bridges": 38, "oxygens_on_one_Si": 20, "O_O_bonds": 0}, "structure_from_the_learned_potentials": {"cell_angstrom": [10.5, 10.5, 30.0], "elements": "O O Si O O O O Si O O O Si O O O Si O Si Si O O O O O O O Si O Si Si O O O Si O O Si O Si O Si O O O O Si O O Si O Si O O O O Si O O Si O O Si Si O O Si Si O Si Si O O O O Hf O O O O O O O O O Hf Hf O Hf Hf O O Hf O Hf O O O Hf O Hf Hf O O O O O O Hf Hf O O O Hf Hf O O Hf O Hf O O Hf O O O Hf O O O O Hf Hf O Hf O O O Hf O O O O Hf Hf O La O In O O In O O O La In O La In O O La O La O O In O In La O O O O", "tags": "100010011000011001001011001001101010111110011001111100111000010011110011221211122212221211122112112121212221221112121211222212211112221121112121111111111111111111111111111111", "positions_angstrom": [[5.165, 8.946, 10.112], [10.329, 9.98, 5.227], [3.38, 1.358, 5.93], [6.757, 5.049, 8.124], [2.932, 9.918, 9.261], [6.169, 8.656, 5.427], [4.841, 9.188, 7.609], [3.36, 5.476, 14.74], [6.018, 2.73, 13.216], [3.032, 5.545, 5.002], [8.821, 7.913, 5.303], [7.364, 7.682, 5.97], [7.902, 3.769, 6.155], [9.476, 6.67, 9.218], [2.802, 2.359, 10.068], [0.332, 0.782, 6.046], [10.494, 8.426, 7.335], [3.954, 2.211, 8.951], [10.331, 9.633, 8.425], [9.469, 2.91, 8.151], [9.211, 4.239, 10.378], [4.723, 3.605, 8.751], [5.033, 6.252, 9.61], [4.97, 0.97, 9.455], [10.488, 4.592, 6.447], [1.016, 7.548, 5.036], [10.264, 5.451, 10.038], [3.54, 8.05, 5.664], [9.413, 3.357, 6.591], [5.678, 7.466, 10.47], [0.45, 2.333, 15.345], [0.295, 0.471, 7.649], [10.295, 0.353, 17.126], [10.304, 8.426, 5.705], [5.544, 7.371, 12.057], [1.853, 0.997, 5.61], [2.03, 9.613, 10.564], [7.296, 7.52, 10.201], [2.329, 1.966, 11.599], [3.74, 1.909, 12.47], [9.828, 1.783, 16.43], [9.912, 2.078, 5.723], [6.963, 6.157, 5.667], [7.358, 2.417, 9.567], [0.878, 4.882, 8.968], [3.625, 4.202, 5.768], [1.872, 6.428, 7.168], [2.127, 5.706, 13.686], [8.295, 7.744, 8.961], [6.851, 0.13, 11.673], [5.711, 4.755, 9.372], [0.563, 9.434, 9.86], [3.558, 1.579, 7.537], [3.666, 2.724, 5.079], [4.397, 1.583, 15.086], [4.524, 9.906, 9.027], [1.821, 0.398, 11.547], [4.324, 0.111, 5.463], [2.386, 6.914, 5.684], [5.187, 4.408, 6.136], [7.48, 7.823, 7.57], [8.73, 8.235, 14.151], [4.714, 9.126, 6.008], [2.556, 3.998, 6.992], [2.422, 8.347, 11.411], [8.92, 2.764, 9.674], [4.506, 2.527, 13.802], [6.074, 4.297, 10.889], [6.7, 4.818, 6.513], [1.29, 4.928, 7.403], [0.36, 5.85, 11.473], [8.825, 9.336, 9.07], [6.519, 5.768, 24.934], [1.269, 8.522, 23.173], [3.092, 3.257, 19.556], [1.261, 5.794, 22.982], [8.188, 9.613, 19.22], [8.477, 2.114, 19.699], [6.528, 4.707, 21.297], [4.773, 8.524, 23.161], [4.772, 0.548, 22.976], [6.519, 0.518, 24.929], [8.376, 4.857, 19.274], [3.017, 5.769, 24.927], [10.022, 9.642, 23.471], [8.267, 1.804, 24.566], [2.986, 4.675, 21.31], [8.268, 7.053, 24.563], [1.457, 0.563, 20.936], [3.107, 9.812, 21.292], [1.395, 9.821, 19.345], [4.769, 1.806, 24.56], [4.768, 3.272, 23.171], [4.873, 0.702, 20.826], [0.138, 7.722, 17.898], [10.019, 8.206, 24.998], [6.171, 9.567, 17.06], [8.094, 0.484, 20.876], [6.517, 8.209, 24.985], [4.75, 6.04, 20.71], [4.769, 7.058, 24.555], [1.254, 4.696, 19.193], [6.517, 2.959, 24.994], [9.957, 3.076, 17.532], [1.265, 3.269, 23.17], [10.016, 5.764, 24.934], [8.275, 8.518, 23.173], [10.12, 9.436, 18.515], [10.014, 4.388, 23.463], [10.016, 2.957, 24.991], [6.752, 7.163, 20.471], [10.02, 4.509, 21.348], [8.339, 6.06, 20.894], [3.015, 4.39, 23.463], [2.759, 7.148, 20.566], [3.022, 8.208, 24.984], [3.196, 8.699, 19.247], [10.022, 0.516, 24.942], [9.976, 3.448, 19.544], [4.846, 9.846, 19.298], [3.016, 2.958, 24.99], [3.022, 9.641, 23.459], [8.274, 0.543, 22.985], [4.77, 5.793, 22.978], [8.31, 1.73, 15.955], [1.267, 1.805, 24.562], [3.023, 0.517, 24.927], [0.926, 2.183, 19.963], [6.496, 9.839, 21.356], [6.522, 1.875, 21.135], [6.529, 3.368, 19.629], [6.519, 4.39, 23.465], [8.265, 3.265, 23.171], [1.266, 7.055, 24.562], [10.046, 7.072, 20.689], [0.057, 5.195, 15.854], [8.266, 5.793, 22.981], [1.212, 5.928, 20.837], [4.698, 7.31, 19.079], [3.159, 1.83, 20.989], [1.264, 0.546, 22.981], [4.79, 9.308, 14.527], [6.525, 9.641, 23.46], [6.412, 8.447, 18.791], [4.984, 2.041, 19.169], [10.444, 4.217, 13.558], [10.013, 10.292, 21.237], [6.158, 9.24, 13.038], [2.929, 8.795, 17.267], [1.262, 2.878, 12.294], [6.256, 2.066, 11.227], [4.013, 4.039, 14.191], [4.731, 6.355, 14.754], [8.216, 9.767, 13.822], [6.359, 5.299, 13.17], [0.892, 7.142, 16.079], [4.74, 4.549, 19.43], [8.243, 5.157, 16.668], [1.248, 7.362, 12.739], [7.203, 7.515, 14.13], [6.872, 7.028, 17.362], [2.825, 10.124, 15.51], [8.225, 4.755, 14.262], [9.151, 10.205, 11.607], [9.7, 8.011, 12.821], [9.612, 1.624, 10.58], [1.412, 3.874, 16.77], [1.658, 8.384, 14.584], [5.762, 7.912, 15.797], [6.195, 1.415, 16.742], [6.79, 3.467, 17.62], [2.687, 5.514, 16.215], [2.732, 2.694, 17.712], [9.393, 7.717, 15.494]]}, "structure_after_r2SCAN": {"cell_angstrom": [10.5, 10.5, 30.0], "elements": "O O Si O O O O Si O O O Si O O O Si O Si Si O O O O O O O Si O Si Si O O O Si O O Si O Si O Si O O O O Si O O Si O Si O O O O Si O O Si O O Si Si O O Si Si O Si Si O O O O Hf O O O O O O O O O Hf Hf O Hf Hf O O Hf O Hf O O O Hf O Hf Hf O O O O O O Hf Hf O O O Hf Hf O O Hf O Hf O O Hf O O O Hf O O O O Hf Hf O Hf O O O Hf O O O O Hf Hf O La O In O O In O O O La In O La In O O La O La O O In O In La O O O O", "tags": "100010011000011001001011001001101010111110011001111100111000010011110011221211122212221211122112112121212221221112121211222212211112221121112121111111111111111111111111111111", "positions_angstrom": [[5.27, 8.993, 10.117], [10.329, 9.98, 5.227], [3.38, 1.358, 5.93], [6.757, 5.049, 8.124], [2.999, 9.93, 9.15], [6.169, 8.656, 5.427], [4.841, 9.188, 7.609], [3.768, 5.203, 14.415], [6.259, 2.744, 13.051], [3.032, 5.545, 5.002], [8.821, 7.913, 5.303], [7.364, 7.682, 5.97], [7.902, 3.769, 6.155], [9.516, 6.748, 9.183], [2.895, 2.23, 10.11], [0.332, 0.782, 6.046], [10.494, 8.426, 7.335], [4.014, 2.186, 8.944], [10.331, 9.633, 8.425], [9.469, 2.91, 8.151], [9.176, 4.356, 10.335], [4.723, 3.605, 8.751], [4.985, 6.266, 9.542], [5.073, 0.963, 9.426], [10.488, 4.592, 6.447], [1.016, 7.548, 5.036], [10.272, 5.532, 9.978], [3.54, 8.05, 5.664], [9.413, 3.357, 6.591], [5.668, 7.448, 10.418], [1.748, 1.436, 15.111], [0.295, 0.471, 7.649], [10.923, -0.222, 16.605], [10.304, 8.426, 5.705], [5.563, 7.302, 11.998], [1.853, 0.997, 5.61], [2.115, 9.422, 10.392], [7.294, 7.441, 10.158], [2.594, 1.649, 11.61], [4.062, 1.651, 12.364], [10.819, 1.197, 15.814], [9.912, 2.078, 5.723], [6.963, 6.157, 5.667], [7.431, 2.361, 9.524], [0.88, 4.88, 8.963], [3.625, 4.202, 5.768], [1.872, 6.428, 7.168], [2.566, 5.58, 13.375], [8.308, 7.816, 8.96], [7.388, 0.135, 11.957], [5.687, 4.78, 9.333], [0.616, 9.444, 9.82], [3.558, 1.579, 7.537], [3.666, 2.724, 5.079], [5.01, 1.263, 14.846], [4.593, 9.914, 9.011], [2.107, 0.077, 11.536], [4.324, 0.111, 5.463], [2.386, 6.914, 5.684], [5.187, 4.408, 6.136], [7.48, 7.823, 7.57], [9.2, 8.056, 14.022], [4.714, 9.126, 6.008], [2.556, 3.998, 6.992], [2.587, 8.044, 10.983], [8.961, 2.812, 9.698], [4.838, 2.32, 13.691], [6.155, 4.276, 10.778], [6.7, 4.818, 6.513], [1.29, 4.928, 7.403], [0.437, 5.912, 11.399], [8.821, 9.381, 9.008], [7.368, 5.004, 24.404], [2.118, 7.758, 22.644], [3.967, 2.561, 19.066], [2.11, 5.031, 22.452], [9.033, 8.899, 18.768], [9.393, 1.362, 19.2], [7.365, 3.917, 20.766], [5.622, 7.76, 22.632], [5.621, -0.215, 22.447], [7.369, -0.246, 24.4], [9.143, 4.104, 18.719], [3.866, 5.006, 24.398], [10.871, 8.878, 22.941], [9.117, 1.041, 24.037], [3.86, 3.957, 20.739], [9.117, 6.29, 24.034], [2.353, -0.042, 20.387], [3.893, 9.093, 20.792], [2.406, 9.448, 18.631], [5.618, 1.043, 24.03], [5.617, 2.509, 22.641], [5.691, -0.017, 20.335], [1.0, 7.243, 17.64], [10.868, 7.443, 24.469], [7.1, 9.064, 16.754], [8.93, -0.244, 20.354], [7.366, 7.446, 24.456], [5.646, 5.251, 20.206], [5.618, 6.295, 24.025], [1.938, 4.13, 18.603], [7.366, 2.195, 24.465], [10.736, 2.419, 16.936], [2.114, 2.506, 22.641], [10.865, 5.001, 24.404], [9.124, 7.755, 22.644], [10.98, 8.994, 18.122], [10.863, 3.625, 22.934], [10.865, 2.193, 24.462], [7.631, 6.414, 19.984], [10.835, 3.736, 20.816], [9.16, 5.263, 20.381], [3.865, 3.626, 22.934], [3.484, 6.459, 20.087], [3.872, 7.445, 24.455], [3.976, 7.981, 18.84], [10.872, -0.247, 24.413], [10.815, 2.751, 18.97], [5.627, 9.125, 18.867], [3.866, 2.194, 24.461], [3.871, 8.878, 22.93], [9.124, -0.221, 22.456], [5.619, 5.03, 22.448], [9.62, 1.344, 14.679], [2.116, 1.042, 24.033], [3.873, -0.246, 24.398], [1.863, 1.598, 19.407], [7.333, 9.092, 20.838], [7.378, 1.12, 20.55], [7.364, 2.556, 19.01], [7.368, 3.627, 22.935], [9.115, 2.502, 22.641], [2.115, 6.292, 24.033], [10.831, 6.32, 20.247], [0.643, 4.652, 15.442], [9.116, 5.03, 22.452], [1.992, 5.214, 20.31], [5.524, 6.638, 18.743], [4.018, 1.143, 20.574], [2.114, -0.217, 22.452], [5.414, 9.166, 14.519], [7.375, 8.878, 22.93], [7.229, 7.834, 18.395], [5.724, 1.339, 18.733], [10.798, 4.177, 13.128], [10.927, 9.599, 20.504], [6.576, 8.99, 12.856], [4.057, 7.974, 16.83], [1.444, 2.373, 12.393], [6.44, 1.81, 11.15], [3.986, 3.603, 14.152], [5.211, 5.912, 14.396], [8.58, 9.568, 14.163], [6.909, 5.225, 12.745], [1.41, 6.692, 15.716], [5.661, 3.858, 18.826], [8.799, 4.601, 16.223], [1.649, 7.378, 12.636], [7.779, 7.299, 13.613], [7.391, 6.435, 16.869], [3.398, 9.954, 15.615], [8.662, 4.386, 13.931], [9.843, 10.774, 12.44], [10.232, 8.321, 12.767], [9.663, 1.843, 10.782], [2.171, 3.419, 16.328], [2.219, 8.208, 14.492], [5.933, 7.502, 15.699], [7.333, 0.559, 15.631], [7.712, 2.478, 17.023], [3.185, 5.286, 15.928], [3.553, 2.237, 17.195], [9.899, 7.18, 15.157]]}, "run_times": ["melt and quench of 2 cells with the learned potential PET-MAD, 64 runs (174 atoms): 2,218 to 4,965 s each on 4 vCPUs (AMD EPYC, Intel Xeon).", "r²SCAN relaxation, 128 runs (174 atoms): 149 to 1,180 s each on 16 vCPUs (AMD EPYC, Intel Xeon).", "HSE06 single point, 4 runs (174 atoms): 470 to 795 s each on 16 vCPUs (AMD EPYC, Intel Xeon)."]}